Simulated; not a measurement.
{"about": "The threshold displacement energy is the least kinetic energy that one atom of a crystal has to be given for a defect to be left behind. It decides which ions and electrons damage the crystal in plasma etching, ion implantation and electron microscopy, and it depends strongly on the direction of the kick.", "case": "C, bonded to 4 Si, in SiC (zinc blende structure), kicked in one direction (about 3° off [−1 −1 −1], 3° from pointing at a bonded neighbour)", "series": ["Displacing C, bonded to 4 Si, in SiC (zinc blende structure), as the kick's direction (indexed in cubic axes) changes", "Displacing an atom X, bonded to 4 A, in crystals AX of the zinc blende structure, with the kick's direction fixed (about 3° off [−1 −1 −1], 3° from pointing at a bonded neighbour), as the crystal changes"], "method": "Born–Oppenheimer molecular dynamics in r²SCAN, in VASP (plane waves to 400 eV, the PAW files Si_GW, C_GW_new, the Γ point alone, no spin, and Gaussian smearing of 0.1 eV), in a cell of 184 atoms at the lattice constants of r²SCAN. One atom of the relaxed crystal is given the kick, and our own velocity Verlet integrator moves the atoms on VASP's forces. Friction on the half of the atoms that lie farthest from the kick stands in for the rest of the crystal. A trajectory ends once every atom is back on a site of its own element, though not necessarily its first one, or once the damage has stopped changing. What is left is then relaxed, and counts as damage if an atom is still out of place and the cell lies over 0.5 eV above the perfect one. The kick is raised in strides of 20%, or more while no atom gets far, and the first stride that leaves damage is halved. Where an atom first went over 1.8 bonds and came back, at under two thirds of the threshold, the kicks 9.5% on either side are tried too.", "limits": "The nuclei are classical and start at rest, with no thermal or zero-point motion, which would blur the threshold. The electrons stay in their lowest state without spin, so excited states and doping play no part. The cell as a whole is neutral, though a vacancy and an interstitial in it can take opposite charges. Damage counts as lasting if it's still there at the end, however small the barrier to its healing, so much of it may not survive at room temperature. A stronger kick doesn't always leave more damage, and a narrow window of damage can be missed between the kicks that were tried, or below them.", "tests_of_the_method": "The cell's size, the friction and the rules for ending a trajectory were tested without DFT, on 180 thresholds in eight classical models of Si, diamond, SiC, GaN, CdTe, quartz and MgO, against longer runs in cells of about 4,000 atoms with no friction, and with the damage relaxed in both. Of the thresholds for any damage, 60% were the same and 86% within 20%, but 8% differed by over a factor of 1.5, and those for a vacancy and an interstitial did about as well. In the same models a search in steps of 9.5% found a lower window of damage in a tenth of the cases, a median 30% lower. The PAW files' errors at short range are from two free atoms' energy in r²SCAN, in VASP at 400 eV, less that with all electrons, in PySCF. Of 24 relaxed vacancy–interstitial pairs that were drawn at random (in Al2O3, AlN, GaAs, Ge, MgO, Si3N4, SiC, SiGe, SiO2), and run for 0.5 ps at about 250 K, 24 lasted. ", "lab_check": "In tetrahedral semiconductors this method passed its check against measurements. It sets r²SCAN's least threshold for a vacancy and an interstitial, over 10 to 16 directions, against one study's least threshold for each atom, as measured by irradiation with electrons: Si in Si, 10.4 against 12.9 eV (−19%, Loferski and Rappaport, Phys. Rev. 111, 432 (1958)); Ge in Ge, 9.52 against 14.5 eV (−34%, Loferski and Rappaport, Phys. Rev. 111, 432 (1958)); C in diamond, 31.1 against 35 eV (−11%, Phys. Rev. B 14, 3690 (1976)); C in SiC (3C), 18 against 21 eV (−14%, Limoge, C. R. Physique 9, 370 (2008)); As in GaAs, 10.4 against 10 eV (+4%, Barry et al., IEEE Trans. Nucl. Sci. 37, 1726 (1990)); P in InP, 10.4 against 8 eV (+30%, Massarani and Bourgoin, Phys. Rev. B 34, 2470 (1986)); Ga in GaN, 23.7 against 19 eV (+25%, IEEE Trans. Nucl. Sci. (2002)). The median error is 19%, against a pass mark of 25%. Of the 13 pairs whose measured values differ by a factor of 1.5 or more, 11 are in the right order, against a mark of 80%, and the error in their log ratios is 32% of those ratios' size, against a mark of 50%. Our rule for an empty site was changed after InP's first results had been seen. That is 7 of the 14 atoms that were planned, and the rest were left out for their cost and their little use in chips. Indium in InP wasn't among them, as its two measurements disagree (3 to 4 eV, and 6.7), but our 10.4 eV is at least 55% over both, and with 6.7 the pairs' order would just miss its mark. Our damage may be among any element and has to last only a picosecond or less, whereas a measurement is put down to one element, and sees only defects that last far longer.", "crystal_in_r²SCAN": {"name": "SiC (zinc blende structure)", "axes_in_which_directions_are_indexed_Å": {"a": [4.356, 0.0, 0.0], "b": [0.0, 4.356, 0.0], "c": [0.0, 0.0, 4.356]}, "volume_per_atom_Å³": 10.33, "masses_Da": {"Si": 28.08, "C": 12.01}, "shortest_distance_between_the_supercell's_images_Å": 13.4, "the_struck_atom's_bonds_Å": {"Si": [1.89, 1.89, 1.89, 1.89]}, "the_struck_atom's_Bader_charge": -2.74, "mean_Bader_charges": {"Si": 2.74, "C": -2.74}}, "direction": {"name": "about 3° off [−1 −1 −1], 3° from pointing at a bonded neighbour", "unit_vector": [-0.535, -0.607, -0.587], "atoms_near_its_line": [{"element": "Si", "ahead_Å": 1.88, "aside_Å": 0.1}, {"element": "C", "ahead_Å": 2.45, "aside_Å": 1.87}, {"element": "C", "ahead_Å": 2.49, "aside_Å": 1.82}, {"element": "C", "ahead_Å": 2.6, "aside_Å": 1.65}, {"element": "Si", "ahead_Å": 4.37, "aside_Å": 1.85}, {"element": "Si", "ahead_Å": 4.48, "aside_Å": 1.56}]}, "threshold_displacement_energy_in_r²SCAN": {"for_any_lasting_damage": {"eV": 44.8, "between_eV": [42.8, 46.9]}, "for_a_vacancy_and_an_interstitial": {"eV": 44.8, "between_eV": [42.8, 46.9]}, "about": "Each is the middle of the two kicks that it lies between. The second needs an empty site: one that is left over when as many sites as possible are each given an atom of their own, within 0.8 of their shortest bond, or 0.65 for an atom of another element that has a nearer site. The second is usually sought up to three times the first, or 153 eV. The first also counts switched bonds and swapped atoms, if they cost over 0.5 eV. Either counts damage among any of the crystal's elements, and not only the struck one."}, "kicks_tried_in_r²SCAN": [{"kick_eV": 11.9, "outcome": "no damage: the crystal healed", "farthest_move_of_the_struck_atom_Å": 1.04, "most_kinetic_energy_of_another_atom_eV": 5.6, "fs": 103, "steps": 55, "drift_in_energy_as_percent_of_the_kick": 1.0}, {"kick_eV": 14.3, "outcome": "no damage: the crystal healed", "farthest_move_of_the_struck_atom_Å": 1.15, "most_kinetic_energy_of_another_atom_eV": 7.1, "fs": 106, "steps": 59, "drift_in_energy_as_percent_of_the_kick": 0.6}, {"kick_eV": 17.2, "outcome": "no damage: the crystal healed", "farthest_move_of_the_struck_atom_Å": 1.26, "most_kinetic_energy_of_another_atom_eV": 8.9, "fs": 111, "steps": 63, "drift_in_energy_as_percent_of_the_kick": 0.8}, {"kick_eV": 20.6, "outcome": "no damage: the crystal healed", "farthest_move_of_the_struck_atom_Å": 1.37, "most_kinetic_energy_of_another_atom_eV": 11.3, "fs": 115, "steps": 69, "drift_in_energy_as_percent_of_the_kick": 1.0}, {"kick_eV": 24.8, "outcome": "no damage: the crystal healed", "farthest_move_of_the_struck_atom_Å": 1.49, "most_kinetic_energy_of_another_atom_eV": 14.0, "fs": 113, "steps": 77, "drift_in_energy_as_percent_of_the_kick": 0.5}, {"kick_eV": 29.7, "outcome": "no damage: the crystal healed", "farthest_move_of_the_struck_atom_Å": 1.61, "most_kinetic_energy_of_another_atom_eV": 17.4, "fs": 117, "steps": 89, "drift_in_energy_as_percent_of_the_kick": -0.3}, {"kick_eV": 35.7, "outcome": "no damage: the crystal healed", "farthest_move_of_the_struck_atom_Å": 1.74, "most_kinetic_energy_of_another_atom_eV": 21.5, "fs": 196, "steps": 141, "drift_in_energy_as_percent_of_the_kick": -0.1}, {"kick_eV": 42.8, "outcome": "no damage: the crystal healed", "farthest_move_of_the_struck_atom_Å": 1.91, "most_kinetic_energy_of_another_atom_eV": 26.7, "fs": 278, "steps": 176, "drift_in_energy_as_percent_of_the_kick": -0.2}, {"kick_eV": 46.9, "outcome": "damage (empty sites: 1 Si; atoms between sites or sharing one: 1 Si)", "farthest_move_of_the_struck_atom_Å": 2.04, "most_kinetic_energy_of_another_atom_eV": 29.6, "stored_energy_eV": 14.46, "fs": 373, "steps": 177, "drift_in_energy_as_percent_of_the_kick": -0.2}, {"kick_eV": 51.4, "outcome": "damage (empty sites: 1 C and 1 Si; atoms between sites or sharing one: 2 C and 1 Si)", "farthest_move_of_the_struck_atom_Å": 3.1, "most_kinetic_energy_of_another_atom_eV": 33.0, "stored_energy_eV": 21.74, "fs": 233, "steps": 120, "drift_in_energy_as_percent_of_the_kick": -0.2}], "course_of_the_weakest_damaging_kick_in_r²SCAN": {"kick_eV": 46.9, "columns": ["fs", "the struck atom's distance from its site, Å", "its kinetic energy, eV", "the cell's potential energy, eV"], "rows": [[2.46, 0.65, 34.22, 12.32], [3.31, 0.83, 19.58, 25.58], [4.78, 0.98, 0.7, 33.29], [7.37, 0.81, 9.71, 6.97], [11.27, 0.39, 13.24, 6.77], [15.88, 0.54, 12.13, 13.46], [24.18, 1.43, 6.56, 23.95], [36.8, 2.03, 0.72, 32.56], [54.84, 1.84, 0.15, 37.23], [81.18, 1.78, 0.93, 32.79], [120.77, 0.44, 1.62, 29.86], [182.19, 0.22, 0.87, 26.38], [269.8, 0.28, 0.26, 23.89]], "highest_potential_energy": {"eV": 38.17, "as_percent_of_the_kick": 81, "fs": 53.0, "the_struck_atom's_distance_from_its_site_Å": 1.85}, "most_kinetic_energy_of_another_atom": {"element": "Si", "eV": 29.63, "fs": 7.4}, "closest_approaches_Å": {"C–C": 1.41, "C–Si": 1.01, "Si–Si": 1.9}, "error_of_the_PAW_files_for_two_free_atoms_that_close_as_percent_of_the_kick": {"C–C": 0.0, "C–Si": 1.0}}, "what_it_leaves_in_r²SCAN": {"kick_eV": 46.9, "the_struck_atom_ends": "on its own site, 0.1 Å from its start", "empty_sites": [{"element": "Si", "from_the_struck_atom's_site_Å": 1.89}], "atoms_out_of_place": 1, "those_atoms": [{"atom": "another Si (number 98)", "moved_Å": 3.69, "nearest_site": "C", "from_that_site_Å": 1.86, "from_the_nearest_empty_site_or_its_periodic_image_Å": 3.69, "neighbours_Å": [["C", 1.81], ["C", 1.81], ["C", 1.81], ["C", 1.88], ["Si", 2.39], ["Si", 2.4], ["Si", 2.4], ["Si", 2.41]]}], "atoms_that_took_a_like_atom's_site": 0, "stored_energy_eV": 14.46, "stored_as_percent_of_the_kick": 31}, "energies_by_method": {"about": "Single points in VASP, without spin, on the r²SCAN structures from the kick of 46.9 eV, each less the perfect cell's energy in the same method. They show how far the methods agree on the energies behind the threshold, and aren't thresholds themselves.", "potential_energy_of_its_highest_frame": {"r²SCAN": {"eV": 38.17}, "PBEsol": {"eV": 35.85, "percent_over_r²SCAN": -6.1}, "RPBE": {"eV": 36.75, "percent_over_r²SCAN": -3.7}, "HSE06": {"eV": 38.42, "percent_over_r²SCAN": 0.7}, "with_other_settings": {"r²SCAN on four k-points": {"eV": 37.91, "percent_over_r²SCAN": -0.7}, "r²SCAN at 900 eV, with the PAW files Si_GW, C_h_GW": {"eV": 38.17, "percent_over_r²SCAN": 0.0}}, "the_methods_agree_on_its_sign": true}, "energy_stored_in_the_relaxed_damage": {"r²SCAN": {"eV": 14.46}, "PBEsol": {"eV": 13.8, "percent_over_r²SCAN": -4.6}, "RPBE": {"eV": 14.06, "percent_over_r²SCAN": -2.8}, "HSE06": {"eV": 14.75, "percent_over_r²SCAN": 2.0}, "with_other_settings": {"r²SCAN on four k-points": {"eV": 14.47, "percent_over_r²SCAN": 0.0}, "r²SCAN at 900 eV, with the PAW files Si_GW, C_h_GW": {"eV": 14.46, "percent_over_r²SCAN": 0.0}}, "the_methods_agree_on_its_sign": true}, "spin": "In r²SCAN, a start from parallel moments on the atoms around the damage finds no lower state with spin."}, "projectiles_from_r²SCAN's_threshold_for_any_damage": {"about": "The least energy with which each could hand a free atom of this element 44.8 eV, in one head-on collision. These aren't a real ion's thresholds: it loses energy on its way in and pushes on several atoms at once, but in a compound can hand on more by way of another element's atom.", "ions_eV": {"H": 157.0, "He": 59.7, "B": 44.9, "F": 47.2, "Ar": 63.0, "As": 94.1, "Xe": 146.0}, "electron_keV": 204.0}, "further_tests": ["In one r²SCAN trajectory at about 260 K, the relaxed damage from the kick of 46.9 eV was still there after 0.5 ps."], "structures": {"about": "Lengths are in Å, positions are Cartesian, and atoms are counted from 0.", "primitive_cell": {"symbols": ["Si", "C"], "cell": [[0.0, 2.178, 2.178], [2.178, 0.0, 2.178], [2.178, 2.178, 0.0]], "positions": [[4.3559, 4.3559, 4.3559], [1.089, 1.089, 1.089]]}, "struck_atom_of_the_primitive_cell": 1, "supercell_in_primitive_vectors": [[5, -2, -3], [3, 3, -2], [4, -2, 2]], "struck_atom_of_the_supercell": {"number": 1, "starts_at": [1.089, 1.089, 1.089]}, "supercell_after_the_kick_of_46.9_eV": {"symbols": ["Si", "C", "Si", "C", "Si", "C", "Si", "C", "Si", "C", "Si", "C", "Si", "C", "Si", "C", "Si", "C", "Si", "C", "Si", "C", "Si", "C", "Si", "C", "Si", "C", "Si", "C", "Si", "C", "Si", "C", "Si", "C", "Si", "C", "Si", "C", "Si", "C", "Si", "C", "Si", "C", "Si", "C", "Si", "C", "Si", "C", "Si", "C", "Si", "C", "Si", "C", "Si", "C", "Si", "C", "Si", "C", "Si", "C", "Si", "C", "Si", "C", "Si", "C", "Si", "C", "Si", "C", "Si", "C", "Si", "C", "Si", "C", "Si", "C", "Si", "C", "Si", "C", "Si", "C", "Si", "C", "Si", "C", "Si", "C", "Si", "C", "Si", "C", "Si", "C", "Si", "C", "Si", "C", "Si", "C", "Si", "C", "Si", "C", "Si", "C", "Si", "C", "Si", "C", "Si", "C", "Si", "C", "Si", "C", "Si", "C", "Si", "C", "Si", "C", "Si", "C", "Si", "C", "Si", "C", "Si", "C", "Si", "C", "Si", "C", "Si", "C", "Si", "C", "Si", "C", "Si", "C", "Si", "C", "Si", "C", "Si", "C", "Si", "C", "Si", "C", "Si", "C", "Si", "C", "Si", "C", "Si", "C", "Si", "C", "Si", "C", "Si", "C", "Si", "C", "Si", "C", "Si", "C", "Si", "C", "Si", "C"], "cell": [[-10.8899, 4.3559, 6.5339], [2.178, 2.178, 13.0678], [0.0, 13.0678, 4.3559]], "positions": [[4.35, 4.36, 4.36], [1.17, 1.17, 1.18], [4.35, 6.53, 6.53], [1.08, 3.29, 3.29], [4.34, 10.9, 6.53], [1.08, 7.63, 3.26], [2.18, 6.54, 8.7], [-1.09, 3.28, 5.45], [4.34, 8.71, 8.71], [1.09, 5.45, 5.46], [4.35, 6.52, 10.9], [1.08, 3.26, 7.63], [0.0, 8.71, 8.72], [-3.27, 5.44, 5.45], [2.17, 10.9, 8.7], [-1.1, 7.64, 5.43], [4.36, 13.08, 8.71], [1.09, 9.82, 5.44], [2.18, 8.7, 10.88], [-1.1, 5.46, 7.62], [4.36, 10.89, 10.89], [1.09, 7.64, 7.62], [4.36, 8.7, 13.07], [1.1, 5.47, 9.78], [-2.18, 8.71, 10.89], [-5.45, 5.45, 7.62], [0.0, 10.87, 10.85], [-3.27, 7.62, 7.63], [2.2, 13.08, 10.86], [-1.08, 9.78, 7.64], [4.36, 15.25, 10.89], [1.1, 11.98, 7.63], [0.0, 8.68, 13.05], [-3.28, 5.45, 9.8], [2.2, 10.87, 13.04], [-1.09, 7.62, 9.81], [4.39, 13.07, 13.06], [1.1, 9.79, 9.8], [2.2, 8.68, 15.25], [-1.1, 5.47, 11.99], [4.39, 10.88, 15.25], [1.09, 7.61, 11.97], [4.36, 8.71, 17.43], [1.09, 5.45, 14.17], [-4.36, 10.88, 10.89], [-7.61, 7.64, 7.62], [-2.19, 13.06, 10.85], [-5.44, 9.8, 7.63], [0.01, 15.26, 10.86], [-3.28, 11.99, 7.64], [2.18, 17.43, 10.89], [-1.08, 14.17, 7.63], [-4.36, 8.71, 13.06], [-7.6, 5.44, 9.82], [-2.2, 10.86, 13.04], [-5.45, 7.63, 9.81], [0.01, 13.08, 12.88], [-3.26, 9.8, 9.81], [2.21, 15.28, 13.06], [-1.09, 11.98, 9.8], [4.35, 17.42, 13.08], [1.09, 14.16, 9.8], [-2.19, 8.68, 15.24], [-5.43, 5.44, 11.99], [0.01, 10.7, 15.25], [-3.27, 7.64, 11.98], [2.44, 13.09, 15.26], [-1.08, 9.81, 11.99], [4.35, 15.23, 15.28], [1.11, 11.96, 11.95], [0.0, 8.69, 17.44], [-3.25, 5.44, 14.15], [2.21, 10.89, 17.46], [-1.09, 7.62, 14.16], [4.35, 13.1, 17.41], [1.11, 9.77, 14.13], [2.18, 8.73, 19.61], [-1.09, 5.44, 16.33], [4.35, 10.9, 19.6], [1.09, 7.63, 16.34], [-4.39, 13.07, 13.05], [-7.63, 9.81, 9.81], [-2.2, 15.26, 13.04], [-5.44, 11.97, 9.82], [0.01, 17.46, 13.06], [-3.27, 14.16, 9.8], [-4.39, 10.87, 15.25], [-7.62, 7.62, 11.99], [-2.36, 13.08, 15.26], [-5.44, 9.81, 11.98], [0.02, 15.51, 15.26], [-3.25, 11.99, 11.99], [2.17, 17.42, 15.28], [-1.11, 14.17, 11.94], [-2.2, 10.87, 17.44], [-5.44, 7.63, 14.16], [0.02, 13.09, 17.69], [-3.26, 9.81, 14.17], [0.05, 13.12, 15.29], [-1.03, 12.03, 14.21], [4.32, 17.39, 17.46], [1.06, 14.12, 14.17], [0.0, 10.89, 19.63], [-3.27, 7.62, 16.33], [2.17, 13.1, 19.6], [-1.11, 9.77, 16.35], [4.32, 15.28, 19.57], [1.06, 11.99, 16.3], [-4.37, 17.43, 13.07], [-7.6, 14.14, 9.81], [-2.18, 19.61, 13.08], [-5.45, 16.34, 9.8], [-4.38, 15.27, 15.25], [-7.63, 11.98, 11.98], [-2.18, 17.46, 15.25], [-5.45, 14.16, 11.98], [0.0, 19.59, 15.24], [-3.28, 16.34, 11.97], [-4.38, 13.07, 17.44], [-7.62, 9.8, 14.16], [-2.18, 15.28, 17.46], [-5.45, 11.98, 14.16], [0.04, 17.42, 17.41], [-3.3, 14.17, 14.14], [2.18, 19.58, 17.43], [-1.13, 16.36, 14.11], [-4.36, 10.89, 19.61], [-7.63, 7.62, 16.34], [-2.18, 13.07, 19.63], [-5.45, 9.79, 16.34], [0.04, 15.24, 19.6], [-3.3, 11.96, 16.35], [2.21, 17.39, 19.57], [-1.07, 14.12, 16.3], [4.36, 19.58, 19.6], [1.03, 16.46, 16.28], [-2.18, 10.89, 21.79], [-5.44, 7.63, 18.51], [0.0, 13.07, 21.77], [-3.28, 9.79, 18.51], [2.18, 15.25, 21.76], [-1.13, 11.94, 18.53], [4.36, 17.43, 21.76], [1.04, 14.1, 18.64], [-4.36, 19.61, 15.25], [-7.62, 16.34, 11.98], [-4.34, 17.43, 17.43], [-7.62, 14.16, 14.15], [-2.18, 19.6, 17.42], [-5.44, 16.34, 14.16], [-4.34, 15.25, 19.6], [-7.62, 11.98, 16.33], [-2.16, 17.42, 19.6], [-5.45, 14.16, 16.33], [0.01, 19.59, 19.6], [-3.25, 16.32, 16.32], [-4.35, 13.06, 21.79], [-7.62, 9.8, 18.52], [-2.18, 15.24, 21.78], [-5.44, 11.98, 18.51], [0.01, 17.42, 21.77], [-3.25, 14.15, 18.5], [2.19, 19.6, 21.78], [-1.07, 16.33, 18.51], [-4.35, 19.59, 19.6], [-7.61, 16.33, 16.33], [-4.36, 17.42, 21.78], [-7.62, 14.14, 18.5], [-2.18, 19.59, 21.78], [-5.43, 16.33, 18.5], [-4.35, 15.24, 23.96], [-7.62, 11.97, 20.69], [-2.19, 17.43, 23.95], [-5.43, 14.15, 20.69], [0.0, 19.61, 23.96], [-3.26, 16.33, 20.69], [-4.37, 21.76, 21.79], [-7.63, 18.51, 18.52], [-4.37, 19.6, 23.96], [-7.6, 16.29, 20.65], [-2.19, 21.78, 23.96], [-5.42, 18.52, 20.67], [-4.37, 21.78, 26.14], [-7.5, 18.45, 22.81]]}}, "run_times": ["r²SCAN relaxation of the crystal's own cell in VASP (2 atoms): 40 s on 16 vCPUs (AMD EPYC).", "r²SCAN relaxation in VASP (184 atoms): 498 s on 32 vCPUs (AMD EPYC).", "a leg of a r²SCAN trajectory in VASP, 21 runs (184 atoms): 630 to 3,716 s each on 32 vCPUs (AMD EPYC, Intel Xeon).", "r²SCAN relaxation after a trajectory, in VASP, 2 runs (184 atoms): 736 to 758 s each on 32 vCPUs (AMD EPYC).", "single points in VASP (r²SCAN, PBEsol, RPBE), 3 runs (184 atoms): 166 to 235 s each on 32 vCPUs (AMD EPYC).", "single point in VASP (r²SCAN), 7 runs (184 atoms): 215 to 698 s each on 32 vCPUs (AMD EPYC, Intel Xeon).", "single points in VASP (r²SCAN, HSE06), 3 runs (184 atoms): 829 to 1,675 s each on 32 vCPUs (AMD EPYC, Intel Xeon).", "r²SCAN single point in VASP, with Bader's charges by critic2 (184 atoms): 180 s on 32 vCPUs (AMD EPYC)."]}